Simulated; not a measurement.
{"formula": "RuIrPd2", "space_group": "R3m", "property": "plasma frequency and Fermi velocity", "method": {"name": "r²SCAN", "program": "The DFT code and BoltzTraP2 26.3.1", "known_error": "In our tests on 28 metals, its plasma frequencies missed the measured ones by 13% in the median and were mostly too high, most of all in the magnets Fe and FeSn, at 1.7 and 2.6 times the measured."}, "notes": ["BoltzTraP2 interpolated the bands from 338 irreducible k-points. The sums over the Fermi surface are at 300 K, without spin–orbit coupling. The plasma frequency is Drude's, unscreened. All electrons are taken to have one mean free path λ, which isn't calculated. Correlations that make electrons heavier are left out."], "values": {"plasma_frequency_eV": 6.41, "rms_fermi_velocity_1e5_m_per_s": 4.38, "resistivity_times_mean_free_path_1e-16_ohm_m2": 6.08, "lowest_plasma_frequency_eV": 5.69, "highest_plasma_frequency_eV": 6.74, "resistivity_times_mean_free_path_along_best_axis_1e-16_ohm_m2": 5.56, "resistivity_times_mean_free_path_along_worst_axis_1e-16_ohm_m2": 7.47}, "structure": {"cell": {"a": 2.742, "c": 26.502}, "sites": [["Ru", "3a", 0, 0, 0], ["Ir", "3a", 0, 0, 0.2556], ["Pd", "3a", 0, 0, 0.4165], ["Pd", "3a", 0, 0, 0.8368]], "relaxed_in": "r²SCAN", "starting_structure": "a calculated one from the Alexandria database"}, "ground_state": {"method": "r²SCAN", "program": "dft", "energy_above_hull_meV_per_atom": 80, "magnetic_order": "none"}, "notes_on_the_results": {"notes": ["The plasma frequency is 6.74 eV in the ab plane and 5.69 along c, with a root mean square of 6.41. On their own k-mesh, these sums have 1.18 states per eV and atom at the Fermi level.", "The resistivity times λ is 5.56 × 10⁻¹⁶ Ω m² in the ab plane and 7.47 along c, with a harmonic mean of 6.08."]}, "run_times": {"this_property": ["r²SCAN single point with band energies, 3 runs (4 atoms, 784 k-points): from 16 s (bands at 160 k-points) to 25 s (bands at 320 k-points) on 4 vCPUs (AMD EPYC), summing to 62 s.", "BoltzTraP2, band interpolation and Boltzmann transport, 2 runs (4 atoms, 9 bands): 12 s (160 irreducible k-points) and 20 s (338 irreducible k-points) on 4 vCPUs (Intel Xeon).", "Together these used 6.3 vCPU-minutes."]}}